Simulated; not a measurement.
{"step": "CH3CH2CH2CH* → CH3CH2CH2C* + H*", "face": "Ir(100)", "about": "Part of a network of reactions for the thermal atomic layer deposition of Ir on itself. The slab was cut from the crystal at rev-vdW-DF2's lattice (a = 3.859 Å), and is 7.7 Å thick, with its lowest 60% of atoms held. In rev-vdW-DF2 its surface energy is 22% above that of the lowest face that was tried, (111). In rev-vdW-DF2's tests of this slab with Cl, CO and an adatom, a finer k-mesh than the energies' moved an energy of adsorption by up to 0.009 eV (0.5%), a wider cell (where the site was the same) by 0.02 eV (0.9%), and more held layers by 0.06 eV (3.3%), where the percentages are of those energies' mean size. This face is as it was cut. A real clean Ir(100) takes on a denser, nearly hexagonal top layer, which many adsorbates undo, and which wasn't calculated.", "method": "Plane-wave PAW DFT in our DFT code. rev-vdW-DF2 made the structures and vibrations, from starts that learned potentials proposed, and r²SCAN+rVV10, optB88-vdW and RPBE are single points on those structures. optB88-vdW is close kin to rev-vdW-DF2, so their agreement shows little, and RPBE has no dispersion, so it binds large fragments too weakly. A star marks what is adsorbed. Each fragment is alone in its cell on a clean face, where a film that grows is crowded and rough. Energies are electronic, with no zero-point energy unless they say so. The slab is Ir80, with its lowest 48 atoms held, in a cell of 1.19 nm² by 27.5 Å, with a dipole correction. Its k-mesh is 2×2 shifted for structures and 3×3 shifted for energies, which are extrapolated from a Gaussian smearing of 0.2 eV. Each energy had a search for lower electronic states. rev-vdW-DF2's also tested for a magnet, and the other methods have spin only where it found one. Wavenumbers are with the slab held still, so by the reduced mass the stretch of a bond to one of its atoms is too low, by up to about half where that atom is much the lighter. Reactants and products are each at their lowest found, and apart, from runs that aren't among those timed here. Atoms count as bonded within 1.22 times the sum of their covalent radii plus 0.1 Å, and hollows of different stacking aren't told apart.", "search": "The learned potential PET-MAD began 18 scans and 40 guesses with the bonds half made, and refined the lowest, which it also tried at 24 other places. Another learned potential climbed from 32 copies of the lowest tops. DFT tried 2 of the lowest paths, and a lower one may exist. Moves between sites and conformers are taken to be faster than the step. One calculator jumped between all these structures, which is the likely cause of any warning on its trajectory's energy.", "known_errors": ["Against 15 barriers of small molecules on Ru, Rh, Ir and NiAl, derived from measurements (three are those of functionals that match molecular beams, one of them RPBE), the mean absolute error was 0.41 eV (46% of the mean size) in rev-vdW-DF2, 0.50 (55%) in r²SCAN+rVV10, 0.35 (39%) in optB88-vdW and 0.16 (18%) in RPBE. On average rev-vdW-DF2 put the 7 from the gas 0.56 eV (77%) too low, the 5 splittings on the surface 0.29 eV (31%) too low and the 3 recombinations 0.28 eV (22%) too high. In rev-vdW-DF2, 29 differences between them of over 0.2 eV (0.87 on average) were 58% off, and 86% had the right sign. So rev-vdW-DF2 missed our pass mark (0.2 eV and 25%, with differences under 50% off and 85% right in sign). RPBE met it. Trends between faces are barely tested. No measured case had a halogen, a precursor or a large ligand, or was on Mo or a silicide.", "A random 162 steps were searched again on PET-MAD alone, about three times as hard and from another seed. In rev-vdW-DF2 its top was over 0.1 eV lower (about 14% of a typical barrier) in 24, and that much higher in 11. Only 10 of the lower ones were converged saddles that lead to the products, and those were at most 0.5 eV lower.", "As a test of the program alone, VASP made r²SCAN+rVV10 single points on the same structures for 1099 steps of smaller fragments without spin. Its barriers differed from our DFT code's by a mean 0.004 eV (0.6% of their mean size), and by at most 0.03."], "outcome": "The top is a saddle that was converged on DFT's forces, with a negative curvature along its mode. DFT relaxations from its two sides gave the structures before and after it. Those could stop at 0.05 eV/Å, so either may be a shelf and no true minimum.", "top_above_the_reactants_eV": {"rev-vdW-DF2": 0.17, "r²SCAN+rVV10": 0.1, "optB88-vdW": 0.24, "RPBE": 0.29, "range": "0.19 eV, 95% of their mean size (0.14 eV without RPBE)"}, "reaction_energy_eV": {"rev-vdW-DF2": -0.82, "r²SCAN+rVV10": -0.97, "optB88-vdW": -0.71, "RPBE": -0.61, "range": "0.36 eV, 46% of their mean size (0.26 eV without RPBE)", "signs": "agree"}, "rates": {"about": "By transition-state theory, at kT/h over the highest in free energy of the top and the two sides, with no tunnelling, diffusion or count of equivalent paths. Where two fragments meet, a constant is per site, and is to be multiplied by both coverages. The adsorbate's atoms vibrate harmonically on a rigid slab, with imaginary modes and those under 50 cm⁻¹ raised to that, which understates the entropy of what is loosely bound.", "°C": [200, 300, 400], "forward": {"rev-vdW-DF2_zero_point_change_to_the_top_eV": -0.14, "rev-vdW-DF2_prefactor_over_the_top_at_300_°C_per_s": "2.9e+12", "log10_rate_constant_per_s": {"rev-vdW-DF2": [12.2, 12.3, 12.3], "r²SCAN+rVV10": [12.9, 12.9, 12.8], "optB88-vdW": [11.4, 11.6, 11.8], "RPBE": [10.8, 11.2, 11.4], "range": [2.1, 1.7, 1.4], "range_without_RPBE": [1.5, 1.3, 1.0]}}, "backward": {"rev-vdW-DF2_zero_point_change_to_the_top_eV": 0.0, "rev-vdW-DF2_prefactor_over_the_top_at_300_°C_per_s": "4.7e+12", "log10_rate_constant_per_s": {"rev-vdW-DF2": [2.2, 4.0, 5.3], "r²SCAN+rVV10": [1.3, 3.3, 4.7], "optB88-vdW": [2.6, 4.4, 5.6], "RPBE": [3.1, 4.8, 6.0], "range": [1.8, 1.5, 1.3], "range_without_RPBE": [1.3, 1.1, 0.9]}}}, "in_rev-vdW-DF2": {"apart": {"CH3CH2CH2CH*": "C to 2 Ir", "CH3CH2CH2C*": "C to 4 Ir", "H*": "H to 2 Ir"}, "along_the_path": {"before": {"eV_against_the_top_on_the_structures_mesh": 0.0, "parting_C1–H2_Å": 1.33, "bonded": "C to 2 Ir; H to 2 Ir"}, "top": {"eV_against_the_top_on_the_structures_mesh": 0.0, "parting_C1–H2_Å": 1.35, "bonded": "C to 2 Ir; H to 2 Ir"}, "after": {"eV_against_the_top_on_the_structures_mesh": -0.65, "parting_C1–H2_Å": 2.92, "bonded": "C to 2 Ir; H to 2 Ir"}}, "at_the_top": {"bonds_to_the_slab_Å": {"C1–Ir(s)": [2.04, 2.04], "H2–Ir(s)": [1.94, 1.95]}, "own_bonds_Å": {"C1–H2": 1.35, "C1–C3": 1.51, "C3–C6": 1.54, "C6–C9": 1.52}, "bader_charge_e": -0.21, "bader_charges_e": {"C1": -0.33, "C3": 0.06, "C6": 0.05, "C9": 0.02}, "work_function_eV": {"clean": 5.81, "with_it": 5.19}, "d_band_centre_of_the_bonded_atoms_when_clean_eV": -2.02, "largest_move_of_a_slab_atom_Å": 0.07, "wavenumbers_cm-1": "80i 53 77 129 150 180 254 310 374 487 719 753 762 850 878 986 1033 1052 1063 1169 1218 1232 1281 1316 1356 1394 1417 1430 1435 2874 2903 2914 2954 2958 2975 3010", "structure_Å": "C1 0.00 0.00 1.36; H2 0.00 -1.35 1.24; C3 -0.02 0.11 2.87; H4 -0.95 -0.37 3.24; H5 -0.11 1.19 3.11; C6 1.20 -0.49 3.59; H7 1.42 -1.47 3.15; H8 0.92 -0.67 4.64; C9 2.44 0.41 3.55; H10 2.75 0.61 2.51; H11 2.25 1.38 4.03; H12 3.29 -0.07 4.05; Ir(s) -1.35 0.82 0.07; Ir(s) 1.34 0.82 0.07; Ir(s) -1.40 -1.92 0.02; Ir(s) 1.40 -1.92 0.02"}}, "run_times": ["a search for a fragment's poses with the learned potential PET-MAD (92 atoms): 846 s on 16 vCPUs (Intel Xeon).", "a search for a step's saddles with the learned potential PET-MAD (92 atoms): 1,008 s on 16 vCPUs (Intel Xeon).", "rev-vdW-DF2 search for a saddle and its ends in our DFT code, with the learned potential PET-MAD choosing the steps (92 atoms): 1,576 s on 16 vCPUs (Intel Xeon).", "rev-vdW-DF2 relaxation of a slab in our DFT code (80 atoms): 58 s on 16 vCPUs (Intel Xeon).", "rev-vdW-DF2 single point on a slab in our DFT code, with a search for lower electronic states, 3 runs (80 to 92 atoms): 70 to 650 s each on 16 vCPUs (AMD EPYC, Intel Xeon).", "r²SCAN+rVV10 single point on a slab in our DFT code, with a search for lower electronic states, 2 runs (80 to 92 atoms): 214 to 261 s each on 16 vCPUs (AMD EPYC).", "optB88-vdW single point on a slab in our DFT code, with a search for lower electronic states, 2 runs (80 to 92 atoms): 65 to 252 s each on 16 vCPUs (AMD EPYC, Intel Xeon).", "RPBE single point on a slab in our DFT code, with a search for lower electronic states, 2 runs (80 to 92 atoms): 49 to 81 s each on 16 vCPUs (AMD EPYC).", "searches for saddles and their ends with a learned potential, and not DFT (92 atoms): 39 s on one shared H100.", "rev-vdW-DF2 force constants of an adsorbate by finite differences in our DFT code, 2 runs (92 atoms): 1,161 to 1,564 s each on 16 vCPUs (AMD EPYC, Intel Xeon)."]}